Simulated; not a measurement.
{"formula": "LiPr(CO3)2", "space_group": "C2/c", "property": "refractive index and optical absorption", "method": {"name": "r²SCAN by independent particles, moved to HSE06's gap, without excitons, local fields, phonons or spin–orbit coupling", "program": "our DFT code", "known_error": "We have no test with 4f electrons held in the core, and in our tests on 54 other crystals with direct gaps over 1.2 eV, it missed the refractive index measured below the gap by 3% on average."}, "notes": ["Local fields, which are strong in a molecule or a molecular ion, would lower the index most along its bonds, and can halve the birefringence, though they hardly changed a carbonate's. The 4f electrons of Pr are held in the core, so every transition from or to them is missing, and the real crystal can absorb light below these onsets.", "The onsets share the error of HSE06's gap. In our tests on 19 crystals other than halides to which it gave over 6 eV, HSE06 missed the measured gap, mostly an edge of absorption, by 0.65 eV on average, and was usually too narrow.", "Coordinates of k are in the reciprocal axes of the conventional cell.", "The remaining notes are on the crystal's structure and ground state.", "Pr is calculated as trivalent, with its 4f electrons held in the core, so their moment and levels are left out. Its PAW file is pslibrary's, regenerated with an added f projector that was set by agreement with VASP.", "Pr's filled 4f level can really lie above the anions' bands, and narrow the gap greatly.", "The gap in r²SCAN is usually too narrow, unless a real 4f level lies inside it."], "values": {"refractive_index_at_long_wavelengths": 1.71, "electronic_permittivity": 2.93, "refractive_index_at_589_nm": 1.73, "refractive_index_at_589_nm_by_polarisation": {"at 7° from c": 1.63, "along b": 1.76, "nearly perpendicular to the bc plane": 1.79}, "birefringence_at_long_wavelengths": 0.154, "birefringence_at_589_nm": 0.161, "abbe_number": 58, "onset_of_direct_absorption_at_1_per_μm_eV": 7.01, "onset_above_band_gap_eV": 0.24, "onset_of_direct_absorption_at_10_per_μm_eV": 7.57, "direct_absorption_at_589_nm_per_μm": 0, "efficiency_of_an_ideal_solar_cell_0.5_μm_thick_by_direct_absorption_percent": 0.0}, "structure": {"cell": {"a": 10.083, "b": 7.817, "c": 6.836, "beta": 124.75}, "sites": [["Li", "4e", 0, 0.2473, 0.25], ["Pr", "4e", 0, 0.8054, 0.25], ["C", "8f", 0.2316, 0.4439, 0.6287], ["O", "8f", 0.1204, 0.0839, 0.1934], ["O", "8f", 0.122, 0.3317, 0.5596], ["O", "8f", 0.203, 0.4123, 0.022]], "relaxed_in": "r²SCAN", "starting_structure": "a guess, made by putting other elements into another crystal's structure, and relaxing or resizing it with learned potentials"}, "ground_state": {"method": "r²SCAN", "program": "our DFT code", "energy_above_hull_meV_per_atom": 0, "magnetic_order_without_4f_moments": "none"}, "notes_on_the_results": {"notes": ["Every transition is moved up by 1.27 eV, which makes the least direct gap 6.97 eV, as in HSE06. The band gap in HSE06 is 6.77 eV, and without phonons nothing is absorbed between the two.", "The transition across r²SCAN's least direct gap, at a point near k = (0.41, 0, −0.17), is weak: its Kane energy 2|p|²/m is 0.08 eV, as a mean over polarisations. The first transition at that point whose mean Kane energy is 1 eV or more lies 1.34 eV higher.", "The polarisations' onsets lie close together: their spread, from where one reaches 1 per μm to where all do, is 0.04 eV.", "Up to 14 eV, the mean ε₂, smoothed by 0.1 eV, has a peak of 5.5 at 9.0 eV."]}, "run_times": {"this_property": ["Our DFT code, HSE06 single point with band energies (20 atoms, 3×3×3 k-mesh, bands at 7 k-points): 69 s on 16 vCPUs (Intel Xeon).", "Our DFT code, r²SCAN single point with independent-particle optics (20 atoms, 80 k-points, 124 bands, k·p interpolation between the k-points): 65 s on 4 vCPUs (Intel Xeon).", "Our DFT code, r²SCAN single point with independent-particle optics (20 atoms, 80 k-points, 1 k-point for the optics, 48 empty bands): 31 s on 4 vCPUs (Intel Xeon).", "Together these used 25 vCPU-minutes."]}}